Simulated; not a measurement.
{"formula": "Ga3AlP4", "space_group": "I-42m", "property": "lattice thermal conductivity", "of": {"temperature_K": 600}, "method": {"name": "the phonons' Boltzmann equation with three-phonon, four-phonon and isotope scattering, and wave-like tunnelling between branches, on forces from r²SCAN", "program": "The DFT code, phono3py 4.13 and FourPhonon 1.3, with our own scripts for the force constants", "known_error": "In our test of r²SCAN near 300 K on 44 crystals that are bonded in three dimensions, it lay typically 13% above single crystals' measured values and 50% above polycrystals', and one in ten was off by a factor of 2."}, "notes": ["Ga and Al are ordered here on sites with like surroundings, over which a real sample may mix them at random. The conductivity is the ordered model's. Scattering by disorder is left out, so the disordered alloy's may be several times lower, above all where it mixes unlike masses.", "The conductivity is a mean over directions, for the perfect lattice as it is at 0 K, whether or not that survives to this temperature.", "The force constants were fitted to the forces in 140 randomly displaced supercells, with Born charges found by perturbation theory with r²SCAN.", "The strongest bonds set the cubic forces' share, which says little of a loosely held atom.", "The carriers' medians are weighted by the heat that each mode carries, and that of the free path needn't be the product of the other two. These medians follow whichever modes still carry the heat, so more scattering can raise them.", "Branches are counted from the lowest at each wavevector.", "The phonons' mesh has 1,210 wavevectors, and a listed mode's share of the heat is that of all its equivalent wavevectors together. The modes nearest Γ also stand for the longer waves that the mesh misses, so their shares, and those of the lowest frequencies, depend on the mesh.", "Tunnelling between branches is in the conductivity, and is left out of the shares of the heat and of the medians. Tunnelling isn't calculated again for any figure in grains, with one isotope or without four-phonon scattering.", "The grains' walls are taken to scatter every phonon.", "Wavevectors q are in the reciprocal axes of the conventional cell.", "The remaining notes are on the crystal's structure and ground state.", "The gap in r²SCAN is typically 20 to 30% too narrow, by our tests."], "values": {"conductivity_W_per_m_K": 24, "conductivity_by_axis_W_per_m_K": {"a": 24, "b": 24, "c": 24}, "isotopically_pure_conductivity_W_per_m_K": 24, "conductivity_in_100_nm_grains_W_per_m_K": 7.7, "lattice_thermal_diffusivity_mm2_per_s": 12, "isochoric_heat_capacity_MJ_per_m3_K": 1.96, "heat_carriers": {"median_free_path_nm": 330, "median_speed_km_per_s": 3.4, "median_lifetime_ps": 94, "percent_of_heat_capacity_that_carries_half_the_heat": 0.65}, "frequency_below_which_heat_is_carried_cm-1": {"50%": 55, "90%": 109}, "percent_of_heat_by_frequency_cm-1": {"0 to 40": 26, "40 to 60": 26, "60 to 80": 28, "80 to 100": 8, "100 to 120": 3, "120 to 140": 3, "140 to 160": 3, "over 160": 4}, "percent_of_heat_by_branch": {"1": 39, "2": 27, "3": 23, "4": 1, "5": 1, "6": 1, "7 to 24": 8}, "modes_that_carry_the_most_heat": [{"branch": 3, "at": "q = (1/11, 0, 0)", "equivalent_wavevectors": 4, "frequency_cm-1": 34, "speed_km_per_s": 6.1, "lifetime_ps": 210, "percent_of_heat": 4.9}, {"branch": 3, "at": "q = (1/11, 0, 1/5)", "equivalent_wavevectors": 8, "frequency_cm-1": 55, "speed_km_per_s": 6.4, "lifetime_ps": 94, "percent_of_heat": 4.3}, {"branch": 1, "at": "q = (1/11, 0, 1/5)", "equivalent_wavevectors": 8, "frequency_cm-1": 27, "speed_km_per_s": 3.2, "lifetime_ps": 370, "percent_of_heat": 4.2}, {"branch": 3, "at": "q = (0, 0, 1/5)", "equivalent_wavevectors": 2, "frequency_cm-1": 38, "speed_km_per_s": 6.2, "lifetime_ps": 200, "percent_of_heat": 2.7}, {"branch": 3, "at": "q = (1/11, 1/11, 0)", "equivalent_wavevectors": 4, "frequency_cm-1": 52, "speed_km_per_s": 6.4, "lifetime_ps": 120, "percent_of_heat": 2.6}, {"branch": 3, "at": "q = (1/11, 1/11, 1/5)", "equivalent_wavevectors": 8, "frequency_cm-1": 70, "speed_km_per_s": 6.6, "lifetime_ps": 58, "percent_of_heat": 2.5}, {"branch": 1, "at": "q = (2/11, 1/11, 1/5)", "equivalent_wavevectors": 16, "frequency_cm-1": 47, "speed_km_per_s": 3.4, "lifetime_ps": 130, "percent_of_heat": 2.5}, {"branch": 1, "at": "q = (1/11, 0, 0)", "equivalent_wavevectors": 4, "frequency_cm-1": 23, "speed_km_per_s": 4.2, "lifetime_ps": 220, "percent_of_heat": 2.3}], "heat_capacity_weighted_anharmonic_linewidth_percent_of_frequency": 1.4, "cubic_forces_at_classical_thermal_displacements_percent_of_harmonic": 22, "four_phonon_percent_of_heat_carrying_phonons_scattering": 14, "tunnelling_percent_of_conductivity": 1}, "structure": {"cell": {"a": 5.459, "c": 10.918}, "sites": [["Ga", "2a", 0, 0, 0], ["Ga", "4d", 0, 0.5, 0.25], ["Al", "2b", 0, 0, 0.5], ["P", "8i", 0.2503, 0.2503, 0.375]], "relaxed_in": "r²SCAN", "starting_structure": "a calculated one from the Alexandria database"}, "ground_state": {"method": "r²SCAN", "program": "dft", "energy_above_hull_meV_per_atom": 3, "magnetic_order": "none"}, "notes_on_the_results": {"notes": ["The conductivity would be 16% higher without four-phonon scattering, and 1% lower in the relaxation-time approximation.", "Our own correction for the longest sound waves, which phono3py's mesh samples poorly, gives 14% of the conductivity.", "A separate calculation of its harmonic spectrum, by frozen waves, found no imaginary mode at its own wavevectors."]}, "run_times": {"this_property": ["Drawing of randomly displaced supercells: 1 s on 4 vCPUs (AMD EPYC).", "r²SCAN single point, 70 runs: from 6 s (40 atoms, 9 k-points) to 16 s (40 atoms, 24 k-points) on 16 vCPUs, summing to 9.7 min.", "r²SCAN single point, 74 runs: from 8 s (24 atoms, 9 k-points) to 24 s (32 atoms, 12 k-points) on 4 vCPUs (AMD EPYC), summing to 18 min.", "r²SCAN DFPT permittivity and Born charges with their ground state (8 atoms, 5×5×5 k-mesh, 5×5×5 k-mesh for the density and further k-points of its own for the field's response): 18 s on 16 vCPUs (Intel Xeon).", "phono3py and FourPhonon, phonon Boltzmann transport with three-phonon scattering and randomly sampled four-phonon processes, after a fit of force constants to given forces (8 atoms, 1,210 three-phonon q-points): 3.6 min on 16 vCPUs (Intel Xeon).", "Together these used 4.9 vCPU-hours."]}}